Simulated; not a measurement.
{"formula": "V2GeC", "space_group": "P6_3/mmc", "property": "relaxed structure and ground state", "method": {"name": "PBE+D3", "program": "dft", "in_general": "The crystal is relaxed with density functional theory in a plane-wave PAW code, using PBE+D3, with spin. That is PBE, a GGA functional, with the D3(BJ) correction for dispersion forces. DFT starts from a learned potential's guess (PET-MAD or PET-OMat) where that lies near the starting structure, and from the starting structure too where the guess goes far. A few collinear magnetic orders are tried wherever a moment survives, and the relaxation keeps the starting symmetry unless such an order lowers it. All this is at 0 K, for perfectly ordered crystals, without zero-point energy, spin–orbit coupling or a Hubbard U."}, "values": {"volume_Å3_per_atom": 11.5, "density_g_per_cm3": 6.73, "formation_energy_eV_per_atom": -0.537, "band_gap_eV": 0.0, "magnetic_order": "none"}, "structure": {"cell": {"a": 2.966, "c": 12.077}, "sites": [["V", "4f", "1/3", "2/3", 0.5889], ["Ge", "2c", "1/3", "2/3", 0.25], ["C", "2a", 0, 0, 0]], "relaxed_in": "PBE+D3", "starting_structure": "a calculated one from the Materials Project", "before_relaxation": {"space_group": "P6_3/mmc", "cell": {"a": 3.005, "c": 12.024}, "sites": [["V", "4f", "1/3", "2/3", 0.5892], ["Ge", "2c", "1/3", "2/3", 0.25], ["C", "2a", 0, 0, 0]]}}, "notes_on_the_results": {"notes": ["Relaxed V₂GeC: space group P6_3/mmc, 8 atoms in the primitive cell, 11.50 Å³ per atom, 6.73 g/cm³", "Neighbours: V has 3 C at 2.02 Å, 3 Ge at 2.59 Å and 9 V (3 at 2.75 and 6 at 2.97 Å). Ge has 6 V at 2.59 Å and 6 Ge at 2.97 Å [anticuboctahedron]. C has 6 V at 2.02 Å [CV₆ octahedron, angles 86 to 94°].", "Formation energy: −0.537 eV per atom, from bcc V (space group Im-3m), Ge (space group Fd-3m) and graphite (space group P6_3/mmc).", "Magnetism: no moments. No lower state came from starting with parallel or opposed spins.", "Band gap (PBE+D3): none, so it is a metal. The density of states at the Fermi level, averaged over about 0.1 eV, is 0.68 per eV per atom."]}, "run_times": {"this_calculation": ["PBE+D3 single point, 11 runs: from 3 s (8 atoms, 128 k-points, spin-polarised) to 8 s (16 atoms, 216 k-points, spin-polarised, light settings) on 4 vCPUs (AMD EPYC), summing to 57 s.", "PBE+D3 relaxation (8 atoms, 441 k-points, 7 steps): 5 s on 4 vCPUs (AMD EPYC).", "PBE+D3 single point with band energies (8 atoms, 676 k-points, bands at 216 k-points): 8 s on 4 vCPUs (AMD EPYC).", "s-dftd3, D3 dispersion energies at several volumes (8 atoms): 1 s on 4 vCPUs (Intel Xeon).", "Together these used 4.7 vCPU-minutes."]}}